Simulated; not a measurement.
{"film": "Ru", "face": "Ru(0001)", "precursor": "Ru(CO)5", "co_reactants": ["NH3", "H2"], "about": "A calculated cycle of thermal atomic layer deposition (ALD), in growth on one face of the film itself, so it says nothing of nucleation on another material. Its values are calculated, and use a measurement only where they say so. The precursor and the process may never have been tried, and volatility wasn't calculated. * marks an adsorbed species, (g) a gas and (s) a solid. Formulas show which atoms are joined, and no multiple bonds.", "caveat": "In rev-vdW-DF2's tests of this slab with Cl, CO and an adatom, a finer k-mesh than the energies' moved an energy of adsorption by up to 0.01 eV (0.5%), a wider cell (where the site was the same) by 0.01 eV (0.6%), and more held layers by 0.07 eV (3.3%), where the percentages are of those energies' mean size.", "series": ["Thermal ALD on Ru(0001) with NH3 and then H2, in which the metal's precursor changes", "Thermal ALD on Ru(0001) from Ru(CO)5, in which the co-reactant changes", "Thermal ALD from Ru(CO)5 and NH3 and then H2, in which the film or its face changes"], "conditions": "Ru(CO)5 at 10 Pa for 2 s, then NH3 at 100 Pa for 10 s, then H2 at 100 Pa for 10 s, each followed by 5 s in vacuum.", "method": {"slab": "The slab was cut from the crystal at rev-vdW-DF2's lattice (a = 2.711, c = 4.276 Å), and is 6.4 Å thick, with its lowest 50% of atoms held.", "dft": "Plane-wave PAW DFT in our DFT code. Each adsorbed fragment and each step was calculated alone on a slab about 11 to 14 Å wide. Learned potentials proposed poses and paths, and rev-vdW-DF2 gave the structures and the adsorbates' harmonic vibrations. r²SCAN+rVV10, optB88-vdW and RPBE are single points on those. optB88-vdW is close kin to rev-vdW-DF2, so their agreement shows little. RPBE has no dispersion, and can leave a molecule unbound on those structures, which acts as a false barrier to its landing, so its kinetics means little for bulky precursors.", "network": "The steps were listed by rule: the loss of each ligand, the scissions of small fragments, chosen transfers of H and of ligands, and the ways to volatile products. A step outside that list may be faster. A metal complex or silane that any of our cycles doses is taken only in the pose in which it lands, even where a step makes it on the face. Some have a form that is lower by 0.2 to about 2 eV, so such a step can be far too slow. No step here joins C* to C2*, which can matter. ", "rates": "Harmonic transition-state theory, on the adsorbates' own modes less a saddle's lowest, with those under 50 cm⁻¹ raised to that, and ideal gases with their full entropy. There's no tunnelling, and equivalent paths count once. Diffusion and a molecule's landing in its adsorbed state are assumed to have no barrier. An atom joins or leaves a solid, with no barrier, as a bare adatom. On a flat face a lone one usually lies well above the solid, so the last ligand may leave more easily at a real step or island. A metal atom can also do so with one of the face's O, as at a kink, and in a further run with one halogen. Either can give etching, which may or may not be real. Where DFT's layers of a compound film's own elements, or of Al or Zn, gather into islands, atoms also pass straight between those and the solids, which can speed etching as well as growth, though a step's values are a lone adatom's. Other atoms first have to leave theirs.", "simulation": "Our own mean-field rate equations, with 15 sites a nm² and nothing fitted to measurements, ran from the clean face for up to 100 cycles. Residues can go on building up for thousands, so even a growth that isn't marked as still changing may later fall, or stop. By-products never return, one with a metal, Si or B but no C or H leaves no faster than its vapour pressure in that functional allows (where it isn't also a reactant, and the calculated solids and 100 Pa of O2 can make it up; RPBE's is often many powers of ten above the others', and can give false etching), and the face keeps its structure. In a cycle, residues stay on top and block the face, and a solid that their chemical potentials favour is only noted. The precursor was also run by itself, on the steps that all its cycles on this face share, and once more with its metal's carbides, nitrides, oxides and phosphides free to grow and one atomic layer of the film within reach. Any carbon of its own can also become graphite, with no barrier, in a third such run, and in no other. In those three its own O, and its N except on a nitride, are crowded as its other fragments are. No other solid has a surface of its own, so the model can miss the growth of an oxide that ends a real window. The cycles ended sooner only where they repeated exactly, or were very slow to integrate. Any others are marked as still changing if their deposit varied by over 5% plus 0.005 atoms a nm² in the last 30, unless they swing. A swing's mean can depend on the time steps. Bare foreign adatoms that are under 1e-20 a site name no solid, unless the face also holds islands of them, or bare carbon chains.", "crowding": "A fragment's binding weakens as in DFT's layers of it, or of one with the same two or more atoms other than H, and steeply beyond the densest, which a small cell can make too sharp for a large ligand. Any other, and NH3, is raised by the layer's spreading pressure times its van der Waals footprint, and if it's volatile by at most its binding. Any attraction in DFT's layers is left out, unless single atoms gather into islands. A gas with a calculated vapour pressure counts as volatile above 1e-4 Pa, a sharp switch that can itself start or stop the growth. Only this cycle's own layers lend their curves, so another cycle on this face may crowd the same fragment differently. A molecule that may lie on top of the layer takes almost no room, so one that evaporates slowly can pile up past a layer. A metal complex's saddle is raised as its reactants are, and any other by the mean of its two sides. There are no hydrogen bonds between unlike species, so NH3 and H2O are hindered too much. In 5678 of our rev-vdW-DF2 calculations of a fragment or a saddle in a layer of another, made after this rule was chosen, the mean rise was 0.52 eV, and 0.80 eV by this rule, whose mean error was 0.50 eV (77% of the rises' mean size). 40% of those layers were of O, CO, Cl or F, and 75% on pure metals. A full layer can jam, since a step's products need their whole size in it, which can give a false lack of growth. Growth can be very sensitive to those sizes: making one residue 7% smaller cut one cycle's a hundredfold, and giving fragments that differ only in H their own sizes, in place of one, moved some onsets by over 200 K, in several functionals alike. The model also assumes that H crowds only H, that bare metal atoms crowd only each other, that a co-reactant's own O, N, halogen, Si, B, Al or Zn species crowd only each other (but for O beside a halide or oxide precursor), and that all the rest crowd each other. In DFT's layers those groups do crowd each other. The assumption stands in for a real layer's defects and for reactions on top of it, so the groups' amounts can add up to more than a real face holds. One further run has a single group."}, "checks_against_measurements": ["This model missed our pass mark against published processes (70% of each outcome right, and temperatures within 50 K, better than guessing their median and 75% in order). So did an earlier version, whose cases guided its changes. It ran at its own doses, on flat faces, and is fitted to no case, but wasn't built blind to any. Growth counted, self-limited or not, at any temperature that the paper tried, unless one foreign solid stayed favoured. The figures are rev-vdW-DF2's. Its new cases are too few for a pass. Of 6 processes that grew the metal, it grew it in 3, but all of those are just old cases with one more dose. In 6 that grew an oxide or a nitride, it grew no metal, but nothing else either. For 7 precursors, its temperatures of decomposition were a mean 219 K from the published ones (42% of the absolute temperature; +162 K with its sign), or 120 K (23%; +40 K) if their carbon can become graphite, against 85 K for guessing their median. Many of the published ones are only upper bounds, and one is disputed. On the old cases, which are no test of the changes, it grew the metal in 19 of the 24 that did (RPBE in 4, and rev-vdW-DF2 in 2 if every adsorbate crowds every other), and wrongly in 3 of the 11 that didn't. It was off by 78 K (16%; +58 K) in 18 lowest reported temperatures of growth, against 47 K for guessing, and by 267 K (50%; +255 K) in 8 of decomposition, or 126 K (24%; +37 K) with graphite, against 86 K. Temperatures outside 50 to 650 °C count as those ends, and without graphite 9 of the 15 precursors didn't decompose below 650 °C. Most of the processes that grew the metal burn the ligands of Ru, Rh or Ir, and none confirms the model's growth from a chloride, or of a silicide or an aluminide.", "Against the tabulated enthalpies of 26 whole reactions of 12 precursors (halides, carbonyls and RuO₄), for each molecule of precursor, the mean absolute error was 1.57 eV (47% of the mean size) in rev-vdW-DF2, 1.59 (47%) in r²SCAN+rVV10, 1.94 (57%) in optB88-vdW and 1.76 (52%) in RPBE. Every one was too far uphill in every method, so the methods' spread doesn't show this error. VASP repeated three of them in all but RPBE, and was a further 0.05 to 0.36 eV uphill (2% to 13% of the error). In rev-vdW-DF2, 93 differences between them of over 0.3 eV (5.1 on average) were 15% off, and 95% had the right sign. So rev-vdW-DF2 missed our pass mark (0.5 eV and 15%). For 3 that burn two precursors' ligands, the mean absolute error was 5.53 eV (8.9% of the mean size) in rev-vdW-DF2, 4.46 (7.1%) in r²SCAN+rVV10, 5.67 (9.1%) in optB88-vdW and 4.88 (7.8%) in RPBE. So rev-vdW-DF2 missed our pass mark (the same).", "Against 15 barriers of small molecules on Ru, Rh, Ir and NiAl, derived from measurements (three are those of functionals that match molecular beams, one of them RPBE), the mean absolute error was 0.41 eV (46% of the mean size) in rev-vdW-DF2, 0.50 (55%) in r²SCAN+rVV10, 0.35 (39%) in optB88-vdW and 0.16 (18%) in RPBE. On average rev-vdW-DF2 put the 7 from the gas 0.56 eV (77%) too low, the 5 splittings on the surface 0.29 eV (31%) too low and the 3 recombinations 0.28 eV (22%) too high. In rev-vdW-DF2, 29 differences between them of over 0.2 eV (0.87 on average) were 58% off, and 86% had the right sign. So rev-vdW-DF2 missed our pass mark (0.2 eV and 25%, with differences under 50% off and 85% right in sign). RPBE met it. Trends between faces are barely tested. No measured case had a halogen, a precursor or a large ligand, or was on Mo or a silicide.", "Against 9 binding energies of H, O and small molecules on Ru, Rh and Ir, derived from measurements, the mean absolute error was 0.33 eV (29% of the mean size) in rev-vdW-DF2, 0.49 (43%) in r²SCAN+rVV10, 0.33 (29%) in optB88-vdW and 0.29 (25%) in RPBE. In rev-vdW-DF2, all of them were too strong. RPBE's error is mostly that of NH₃ and two alkanes, which it binds too weakly or not at all. In rev-vdW-DF2, 7 differences between them of over 0.2 eV (0.61 on average) were 25% off, and 100% had the right sign. So rev-vdW-DF2 missed our pass mark (0.2 eV and 25%, with differences under 50% off and 85% right in sign). Trends between faces are barely tested. No measured case had a halogen, a precursor or a large ligand, or was on Mo or a compound."], "this_network": {"fragments": 51, "steps": {"with a saddle": 80, "with no saddle on their lowest proposed path": 2, "with an estimated top": 1}, "layers": 16}, "how_steps_are_given": "Each functional's list is the reaction energy and the barrier (electronic, in eV), and log10 of the rate constant per second at 200, 300 and 400 °C. All are for the bare face, and count from reactants that lie apart, so crowding changes them. A rate is the constant times each reactant's coverage, and a landing's is for one site at its dose's pressure. The bonds and the prefactor are rev-vdW-DF2's, and the prefactor goes with the electronic barrier at 300 °C. The lists of fastest steps rank only scissions, chosen transfers and desorption, and not additions or most other reverse steps, which may be faster.", "cycle": {"simulation": "rev-vdW-DF2's at 75 °C", "outcome": "unlimited growth", "its last cycle's balance for each Ru atom, to two figures, without traces but with side reactions, which an endless supply of gas can make huge": "Ru(CO)5(g) → Ru(s) + 5 CO(g)", "route": "One closed route along that cycle's net flows, for one unit of Ru. Others run beside it, so its net reaction needn't be the balance. On balance this route takes up no NH3 and H2.", "net": {"reaction": "Ru(CO)5(g) → Ru(s) + 5 CO(g)", "electronic energy, and free energy at 200, 300 and 400 °C with each gas at 1 bar, in eV": {"rev-vdW-DF2": [3.42, 0.5, -0.06, -0.6], "r²SCAN+rVV10": [3.63, 0.71, 0.15, -0.39], "optB88-vdW": [3.33, 0.4, -0.15, -0.7], "RPBE": [3.18, 0.25, -0.3, -0.85]}, "agreement": "The functionals disagree on the sign at 300 °C, where they differ by up to 0.45 eV, or 273% of its mean size.", "by_other_methods": {"about": "Enthalpy at 298 K, partly from measurement. The gases and the solid's free atoms are in each method, in Gaussians, with rev-vdW-DF2's vibrations. The atoms condense by their elements' measured enthalpies of sublimation (CRC Handbook, 2000), and a compound forms from its elements in rev-vdW-DF2. It has no spin–orbit coupling, whose lowering of a heavy atom would put deposition further downhill. No rate or simulation uses it. Against the tabulated enthalpies of 12 reductions of gaseous halides and oxides by H₂, the mean absolute error was 0.46 eV (20% of the mean size) in ωB97M-V, 0.55 (23%) in ωB97M(2) and 0.35 (15%) in CCSD(T). So ωB97M-V missed our pass mark (0.5 eV and 15%). On the 26 reactions by which the slabs' methods were checked, the mean absolute error was 0.72 eV (21% of the mean size) in ωB97M-V, 0.85 (25%) in ωB97M(2) and 0.32 (9.4%) in CCSD(T). On the 3 that burn ligands, the mean absolute error was 1.68 eV (2.7% of the mean size) in ωB97M-V, 1.68 (2.7%) in ωB97M(2) and 0.32 (2.1%) in CCSD(T) (on the 1 that gave a value). No scored case had Rh or Ir.", "enthalpy_at_25_°C_eV": {"CCSD(T)": 1.84, "ωB97M-V": 1.41, "ωB97M(2)": 2.31}}}, "doses": [{"dose": "Ru(CO)5", "sum": "Ru(CO)5(g) → Ru(s) + 5 CO(g)", "steps": [{"step": "Ru(CO)5(g) → Ru(CO)5*", "rev-vdW-DF2": [-4.55, 0.0, 3.7, 3.7, 3.6], "r²SCAN+rVV10": [-5.32, 0.0, 3.7, 3.7, 3.6], "optB88-vdW": [-4.32, 0.0, 3.7, 3.7, 3.6], "RPBE": [-2.15, 0.0, 3.7, 3.7, 3.6]}, {"step": "Ru(CO)5* → Ru(CO)4* + CO*, with no saddle by assumption", "note": "Many starts of Ru(CO)5* fell apart as they relaxed on the learned potential PET-MAD, so the simulation lets it split and rejoin with no saddle, beside any path that has one. DFT didn't test that.", "reaction_energy_eV": {"rev-vdW-DF2": -0.22, "r²SCAN+rVV10": -0.18, "optB88-vdW": -0.19, "RPBE": -0.45}}, {"step": "Ru(CO)4* → Ru(CO)3* + CO*", "rev-vdW-DF2": [-0.49, 0.24, 11.0, 11.5, 11.9], "r²SCAN+rVV10": [-0.46, 0.36, 9.8, 10.5, 11.0], "optB88-vdW": [-0.59, 0.1, 12.5, 12.8, 12.9], "RPBE": [-0.72, 0.0, 13.0, 13.1, 13.1], "bonds_at_the_saddle": "Ru–O 2.75 Å", "log10_prefactor": 13.6}, {"step": "Ru(CO)3* → Ru(CO)2* + CO*", "note": "Its top isn't a converged saddle, but is held where a learned potential's was.", "rev-vdW-DF2": [-0.11, 0.21, 11.0, 11.3, 11.6], "r²SCAN+rVV10": [-0.18, 0.24, 10.7, 11.1, 11.4], "optB88-vdW": [-0.08, 0.23, 10.8, 11.2, 11.5], "RPBE": [-0.05, 0.26, 10.4, 10.9, 11.2], "log10_prefactor": 13.2}, {"step": "Ru(CO)2* → Ru(CO)* + CO*", "rev-vdW-DF2": [0.18, 0.41, 9.1, 9.9, 10.5], "r²SCAN+rVV10": [0.25, 0.51, 8.0, 9.0, 9.7], "optB88-vdW": [0.07, 0.33, 10.0, 10.6, 11.1], "RPBE": [-0.23, 0.13, 12.1, 12.4, 12.6], "bonds_at_the_saddle": "Ru–O 3.27 Å", "log10_prefactor": 13.5}, {"step": "Ru(CO)* → Ru* + CO*", "rev-vdW-DF2": [-0.19, 0.27, 10.0, 10.5, 10.9], "r²SCAN+rVV10": [-0.21, 0.27, 9.9, 10.5, 10.8], "optB88-vdW": [-0.22, 0.26, 10.1, 10.5, 10.9], "RPBE": [-0.22, 0.31, 9.6, 10.2, 10.6], "bonds_at_the_saddle": "Ru–C 2.84 Å", "log10_prefactor": 12.9}, {"step": "CO* → CO(g)", "times": "5", "rev-vdW-DF2": [2.03, 2.03, -5.3, -1.7, 0.8], "r²SCAN+rVV10": [2.22, 2.22, -7.3, -3.4, -0.6], "optB88-vdW": [1.99, 1.99, -4.8, -1.3, 1.1], "RPBE": [1.65, 1.65, -1.2, 1.7, 3.7], "log10_prefactor": 16.2}, {"step": "Ru* → Ru(s)", "reaction_energy_eV": {"rev-vdW-DF2": -1.34, "r²SCAN+rVV10": -1.37, "optB88-vdW": -1.26, "RPBE": -1.24}}]}]}, "competing_reactions": {"fastest_steps_of_each_reactant_and_ligand": {"Ru(CO)5*": [{"step": "Ru(CO)5* → Ru(CO)4* + CO*", "rev-vdW-DF2": [-0.22, 0.04, 12.5, 12.6, 12.6], "r²SCAN+rVV10": [-0.18, 0.08, 12.0, 12.2, 12.3], "optB88-vdW": [-0.19, 0.01, 12.8, 12.8, 12.8], "RPBE": [-0.45, 0.0, 13.0, 13.1, 13.1], "bonds_at_the_saddle": "Ru–O 2.89 Å", "log10_prefactor": 12.9}, {"step": "Ru(CO)5* → Ru(CO)5(g)", "rev-vdW-DF2": [4.55, 4.55, -28.8, -20.4, -14.5], "r²SCAN+rVV10": [5.32, 5.32, -37.0, -27.1, -20.2], "optB88-vdW": [4.32, 4.32, -26.4, -18.4, -12.8], "RPBE": [2.15, 2.15, -3.3, 0.7, 3.5], "log10_prefactor": 19.6}], "NH3*": [{"step": "NH3* → NH3(g)", "rev-vdW-DF2": [1.19, 1.19, 3.7, 5.6, 7.0], "r²SCAN+rVV10": [1.3, 1.3, 2.4, 4.6, 6.1], "optB88-vdW": [1.17, 1.17, 3.9, 5.8, 7.2], "RPBE": [0.64, 0.64, 9.5, 10.4, 11.1], "log10_prefactor": 16.1}, {"step": "NH3* + O* → NH2* + OH*", "rev-vdW-DF2": [0.55, 1.15, 1.0, 3.0, 4.4], "r²SCAN+rVV10": [0.57, 1.22, 0.3, 2.4, 3.9], "optB88-vdW": [0.58, 1.14, 1.1, 3.1, 4.5], "RPBE": [0.66, 1.13, 1.2, 3.2, 4.6], "bonds_at_the_saddle": "N–H 2.07 Å, H–O 0.99 Å", "log10_prefactor": 13.1}, {"step": "NH3* → NH2* + H*", "rev-vdW-DF2": [-0.18, 1.21, 1.0, 3.0, 4.4], "r²SCAN+rVV10": [-0.24, 1.24, 0.7, 2.8, 4.2], "optB88-vdW": [-0.12, 1.27, 0.4, 2.5, 3.9], "RPBE": [-0.01, 1.36, -0.6, 1.7, 3.2], "bonds_at_the_saddle": "N–H 1.42 Å", "log10_prefactor": 13.7}], "H2*": [{"step": "H2* → 2 H*", "rev-vdW-DF2": [-0.71, 0.04, 13.0, 13.1, 13.1], "r²SCAN+rVV10": [-0.77, 0.02, 13.0, 13.1, 13.1], "optB88-vdW": [-0.67, 0.05, 13.0, 13.1, 13.1], "RPBE": [-0.66, 0.04, 13.0, 13.1, 13.1], "bonds_at_the_saddle": "H–H 1.18 Å", "log10_prefactor": 13.4}, {"step": "H2* → H2(g)", "rev-vdW-DF2": [0.52, 0.52, 9.1, 9.9, 10.5], "r²SCAN+rVV10": [0.69, 0.69, 7.3, 8.5, 9.3], "optB88-vdW": [0.44, 0.44, 9.9, 10.6, 11.1], "RPBE": [0.28, 0.28, 11.6, 12.0, 12.3], "log10_prefactor": 14.5}], "CO*": [{"step": "CO* → CO(g)", "values": "as above"}, {"step": "CO* → C* + O*", "rev-vdW-DF2": [-0.25, 2.03, -8.7, -5.1, -2.5], "r²SCAN+rVV10": [-0.44, 2.07, -9.1, -5.4, -2.8], "optB88-vdW": [-0.18, 2.13, -9.8, -5.9, -3.2], "RPBE": [0.21, 2.42, -12.9, -8.5, -5.4], "bonds_at_the_saddle": "C–O 1.77 Å", "log10_prefactor": 12.8}]}, "the_precursor_alone": {"about": "One dose and purge of the precursor on the clean face at 400 °C, in rev-vdW-DF2's simulation.", "gases_given_off_less_taken_up_per_nm2": {"CO(g)": 650000, "Ru(CO)5(g)": -130000}, "left_on_each_nm2": {}, "one_of_its_routes": "Ru(CO)5(g) → Ru(s) + 5 CO(g)", "steps": [{"step": "Ru(CO)5(g) → Ru(CO)5*", "values": "as above"}, {"step": "Ru(CO)5* → Ru(CO)4* + CO*, with no saddle by assumption", "values": "as above"}, {"step": "Ru(CO)4* → Ru(CO)3* + CO*", "values": "as above"}, {"step": "Ru(CO)3* → Ru(CO)2* + CO*", "values": "as above"}, {"step": "Ru(CO)2* → Ru(CO)* + CO*", "values": "as above"}, {"step": "Ru(CO)* → Ru* + CO*", "values": "as above"}, {"step": "CO* → CO(g)", "times": "5", "values": "as above"}, {"step": "Ru* → Ru(s)", "values": "as above"}]}, "by_thermodynamics": {"about": "Each reactant's most favourable overall reaction by itself or with the film, whatever its rate, among the calculated solids and this network's gases, by rev-vdW-DF2's free energy at 300 °C.", "Ru(CO)5": {"reaction": "Ru(CO)5(g) → Ru(s) + 5/2 C(s) + 5/2 CO2(g)", "electronic energy, and free energy at 200, 300 and 400 °C with each gas at 1 bar, in eV": {"rev-vdW-DF2": [-2.92, -3.33, -3.42, -3.5], "r²SCAN+rVV10": [-3.01, -3.42, -3.51, -3.6], "optB88-vdW": [-2.74, -3.15, -3.24, -3.33], "RPBE": [-2.17, -2.57, -2.67, -2.75]}, "agreement": "The functionals agree on the sign at 300 °C, where they differ by up to 0.84 eV, or 26% of its mean size."}, "NH3": {"reaction": "NH3(g) → 3/2 H2(g) + 1/2 N2(g)", "electronic energy, and free energy at 200, 300 and 400 °C with each gas at 1 bar, in eV": {"rev-vdW-DF2": [0.84, -0.01, -0.12, -0.24], "r²SCAN+rVV10": [0.99, 0.14, 0.03, -0.09], "optB88-vdW": [0.77, -0.08, -0.19, -0.31], "RPBE": [0.8, -0.05, -0.16, -0.28]}, "agreement": "The functionals disagree on the sign at 300 °C, where they differ by up to 0.22 eV, or 176% of its mean size."}, "H2": "none"}, "decomposition_in_the_gas": {"method": "Single points in Gaussian bases in our DFT code, on PBE0-D3(BJ) structures, for the single steps that a search with the learned potential OrbMol-v2 found likeliest. Saddles have transition-state theory's rates, and bonds that break without one a ceiling, from rejoining at every collision. The rates are for 10 Pa of the vapour in 100 Pa of N2, and are forward ones alone, so less is lost where the products rejoin. Surfaces, chains and routes of several steps aren't counted, and can be far faster. Against 5 measured rates of silanes' and aluminium alkyls' eliminations at high pressure, the rates were off by a mean factor of 18.1 in ωB97M-V, 19.8 in PBE0-D3(BJ) and 86.0 in r²SCAN-D4. As free-energy barriers, in ωB97M-V, 8 differences between them of over 0.2 eV (0.68 on average) were 29% off, and 100% had the right sign. So ωB97M-V missed our pass mark (tenfold, with differences under 50% off and 85% right in sign). No transition metal's rate was checked, nor the slowing at low pressure. These rates aren't in the simulation.", "Ru(CO)5": {"fastest_at_400_°C": "Ru(CO)5 → Ru(CO)4 + CO", "log10 of a ceiling on the calculated channels' forward rate per second at 200, 300 and 400 °C": {"ωB97M-V": [3.6, 5.0, 5.8], "PBE0-D3(BJ)": [2.6, 4.4, 5.4], "r²SCAN-D4": [2.2, 4.2, 5.2], "ωB97M(2)": [2.8, 4.5, 5.4], "CCSD(T)": [3.7, 5.1, 5.8]}}, "NH3": {"fastest_at_400_°C": "NH3 → NH2 + H", "log10 of a ceiling on the calculated channels' forward rate per second at 200, 300 and 400 °C": {"ωB97M-V": [-38.2, -29.6, -23.6], "PBE0-D3(BJ)": [-36.8, -28.6, -22.7], "r²SCAN-D4": [-36.3, -28.1, -22.3], "ωB97M(2)": [-38.4, -29.8, -23.8], "CCSD(T)": [-37.9, -29.4, -23.5]}}, "H2": {"fastest_at_400_°C": "H2 → 2 H", "log10 of a ceiling on the calculated channels' forward rate per second at 200, 300 and 400 °C": {"ωB97M-V": [-39.8, -31.6, -25.8], "PBE0-D3(BJ)": [-38.0, -30.1, -24.5], "r²SCAN-D4": [-39.4, -31.3, -25.6], "ωB97M(2)": [-39.8, -31.6, -25.8], "CCSD(T)": [-40.2, -31.9, -26.1]}}}}, "simulated_growth": {"about": "Simulated every 25 °C. Growth is the metal's atoms a nm² in the last cycle, and counts from 0.15. It's unlimited, as in chemical vapour deposition, if it's over 30 or if a dose of the precursor by itself still deposits over a quarter as much after 200 to 1,900 s of it, on the shared steps, which lack any traps or routes that this cycle's add. That deposit may then still be changing, by tenfold or more. What one reactant deposits otherwise is named at about that share, and etching is a net loss of the metal. Such rates assume an endless supply of gas. Self-limited growth needn't be saturated, since the cycle may clear the residues that stop a reactant by itself. A window is where growth is self-limited, the metal's share of the deposit is within 9 at.% of the film's, the precursor doesn't go on depositing with its residues, and no foreign solid is named. One is named only if it's favoured at the end of every dose (in unlimited growth, of the precursor's), among the elements and the incomplete set of compounds, nearly all binary, that were calculated. The face also has to hold over one atom a nm² of each of its foreign elements, even if only in whole ligands, so a solid may be favoured within a window too. Of several, the one that gains most for each of its atoms is named, though another may be more stable. All four functionals put every checked deposition from a halide, a carbonyl or RuO4 too far uphill, by about half of its enthalpy's mean size, so a lack of growth, or etching, may be false even where they agree.", "doubt": "The precursor's carbon has no sink in the model's main runs, so any that stays shuts the face, and limits the growth by assumption. A lack of deposition by the precursor alone, or a window's upper end, is therefore no sign that it's stable. In the other limit, if its carbon can also become graphite with no barrier, which may be too easy, the precursor alone first goes on depositing at 75 °C in rev-vdW-DF2. Only bare C atoms and chains become graphite, so any other fragments can jam the face, and delay that by over 100 K. Growth counts as self-limited at 125 °C in r²SCAN+rVV10, though it's unlimited at a lower temperature. Only thresholds tell the two apart, so it may still rise in step with the dose.", "rev-vdW-DF2": {"outcomes": {"50 °C": "no growth of Ru", "75 to 100 °C": "unlimited growth", "125 to 350 °C": "unlimited growth, with solid C favoured", "375 to 450 °C": "unlimited growth", "475 to 650 °C": "unlimited growth, with solid C favoured"}, "°C": [100, 150, 200, 250, 300, 350, 400], "Ru in a cycle": [3.2, 57, 1500, 20000, 130000, 140000, 130000], "Ru from the precursor alone, with no sink for its carbon": [3.2, 57, 1500, 20000, 130000, 140000, 130000], "Ru from the precursor alone, if its residues can form solids, and its carbon graphite, with no barrier": [3.2, 57, 1500, 20000, 130000, 140000, 130000], "C left in broken ligands by its first dose": [0, 0, 0, 0, 0, 0, 0], "at_50_°C_where_the_cycles_give_no_growth": {"left_on_each_nm2": {"H*": 9.5, "NH3*": 2.6, "Ru(CO)5*": 2.6, "CO*": 1.6}, "most_limiting_step": "CO* → CO(g), in the dose and purge of Ru(CO)5. Its barrier on the bare face is 2.03 eV. Made ten times faster both ways, it raises the growth a few cycles later from 0.12 to 0.39, the most of 4 tried that pile up no residue. Over the last 20 of 200 more cycles the mean growth is 0.39 with that haste, and 0.12 without."}}, "r²SCAN+rVV10": {"outcomes": {"50 to 75 °C": "no growth of Ru", "100 °C": "unlimited growth", "125 °C": "self-limited growth", "150 to 650 °C": "unlimited growth, with solid C favoured"}, "°C": [100, 150, 200, 250, 300, 350, 400], "Ru in a cycle": [0.24, 5.2, 100, 2000, 22000, 130000, 130000], "Ru from the precursor alone, with no sink for its carbon": [0.066, 5.2, 100, 2000, 22000, 130000, 130000], "Ru from the precursor alone, if its residues can form solids, and its carbon graphite, with no barrier": [0.066, 5.2, 100, 2000, 22000, 130000, 130000], "C left in broken ligands by its first dose": [0, 0, 0, 0, 0, 0, 0.009], "at_75_°C_where_the_cycles_give_no_growth": {"left_on_each_nm2": {"H*": 13, "NH3*": 3.9, "Ru(CO)5*": 3.2, "N*": 0.41}, "most_limiting_step": "CO* → CO(g), in the dose and purge of Ru(CO)5. Its barrier on the bare face is 2.22 eV. Made ten times faster both ways, it raises the growth a few cycles later from 0.023 to 0.074, the most of 11 tried that pile up no residue. Over the last 20 of 200 more cycles the mean growth is 0.074 with that haste, and 0.023 without."}}, "optB88-vdW": {"outcomes": {"50 to 175 °C": "unlimited growth", "200 to 300 °C": "unlimited growth, with solid C favoured", "325 to 475 °C": "unlimited growth", "500 to 650 °C": "unlimited growth, with solid C favoured"}, "°C": [100, 150, 200, 250, 300, 350, 400], "Ru in a cycle": [5.5, 210, 4700, 50000, 140000, 140000, 130000], "Ru from the precursor alone, with no sink for its carbon": [5.5, 210, 4700, 50000, 140000, 140000, 130000], "Ru from the precursor alone, if its residues can form solids, and its carbon graphite, with no barrier": [5.5, 210, 4700, 50000, 140000, 140000, 130000], "C left in broken ligands by its first dose": [0, 0, 0, 0, 0, 0, 0]}, "RPBE": {"outcomes": {"50 to 650 °C": "unlimited growth"}, "°C": [100, 150, 200, 250, 300, 350, 400], "Ru in a cycle": [770, 15000, 130000, 150000, 140000, 140000, 130000], "Ru from the precursor alone, with no sink for its carbon": [770, 15000, 130000, 150000, 140000, 140000, 130000], "Ru from the precursor alone, if its residues can form solids, and its carbon graphite, with no barrier": [770, 15000, 130000, 150000, 140000, 140000, 130000], "C left in broken ligands by its first dose": [0, 0, 0, 0, 0, 0, 0]}, "rev-vdW-DF2, if every adsorbate crowds every other": {"50 °C": "no growth of Ru", "75 to 500 °C": "unlimited growth", "525 °C": "unlimited growth, with solid C favoured", "550 to 625 °C": "unlimited growth", "650 °C": "unlimited growth, with solid C favoured"}}, "one_simulated_cycle": {"about": "Cycle 100 of rev-vdW-DF2's simulation at 75 °C, on each nm². Only the largest amounts are given.", "doses": [{"dose": "Ru(CO)5", "gases_given_off_less_taken_up": {"CO(g)": 6.2, "Ru(CO)5(g)": -1.5, "H2(g)": 0.83}, "left_after_its_purge": {"H*": 4.0, "N*": 3.6, "CO*": 3.0, "Ru(CO)5*": 2.1, "NH*": 1.2, "Ru(CO)4*": 0.13}}, {"dose": "NH3", "gases_given_off_less_taken_up": {"CO(g)": 0.62, "H2(g)": 0.15, "NH3(g)": -0.048, "Ru(CO)5(g)": 0.038}, "left_after_its_purge": {"CO*": 5.0, "H*": 4.0, "N*": 3.8, "Ru(CO)5*": 1.5, "NH*": 1.1, "Ru(CO)4*": 0.14}}, {"dose": "H2", "gases_given_off_less_taken_up": {"H2(g)": -0.96, "CO(g)": 0.51}, "left_after_its_purge": {"CO*": 6.6, "H*": 5.5, "N*": 3.3, "NH*": 1.5, "Ru(CO)5*": 1.1, "Ru(CO)4*": 0.14}}], "atoms_still_piling_up_in_each_cycle": {"H": 0.085, "N": 0.048}}, "simulated_window_up_to_400_°C": {"rev-vdW-DF2": "none", "r²SCAN+rVV10": "125 °C", "optB88-vdW": "none", "RPBE": "none", "agreement": "The functionals disagree on whether there is one.", "rev-vdW-DF2, if every adsorbate crowds every other": "none", "what the precursor's own deposition leaves of each window if its carbon can also become graphite with no barrier": {"r²SCAN+rVV10": "125 °C"}}}